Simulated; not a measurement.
{"formula": "GeSe", "space_group": "Fm-3m", "property": "vacancy", "of": {"defect": "Ge vacancy", "charge": 0}, "method": {"name": "r²SCAN supercell, relaxed in a fixed cell", "program": "dft", "known_error": "In 25 pure metals the vacancy's energy was 0.3 eV from the measured one on average and up to 1.1 eV off; no alloy or metallic compound was checked, and of magnetic compounds only two oxides, whose O vacancies were 0.3 and 0.9 eV too high."}, "notes": ["The remaining notes are on the crystal's structure and ground state.", "A real form can lie above another if it is made at high pressure or temperature. DFT can also misrank two forms, as r²SCAN puts rutile above anatase, and hcp Co above bcc."], "caution": "Some of these results are doubtful; see the notes after them.", "structure": {"cell": {"a": 5.619}, "sites": [["Ge", "4a", 0, 0, 0], ["Se", "4b", 0.5, 0.5, 0.5]], "relaxed_in": "r²SCAN", "starting_structure": "a calculated one from the Materials Project"}, "values": {"formation_energy_with_its_atom_put_in_its_element_eV": null, "element_as": null, "change_of_net_moment_muB": null}, "ground_state": {"method": "r²SCAN", "program": "dft", "energy_above_hull_meV_per_atom": 100, "magnetic_order": "none"}, "notes_on_the_results": {"notes": ["Another defect let the crystal relax to a form that is 14 meV per atom lower, so the crystal is unstable at 0 K, and these numbers are for the undistorted form.", "Its energy isn't settled. The electrons or holes that it frees crowd the bands of so small a supercell, which can make its energy far too high. In a supercell of 64 atoms that repeats every 11.2 Å, the calculation gave 0.02 eV for the vacancy, against Ge (space group Fd-3m). A lone vacancy's energy in this crystal may be very different, so nothing here counts as a value. A learned potential (PET-OMat) finds the crystal itself ready to distort, which may be its own error, so DFT started from the undistorted crystal. Other minima weren't looked for, and one may be lower.", "The remaining notes are on the crystal's structure and ground state.", "Another structure of this formula, one from Alexandria in space group R-3m, whose strongest bonds, judged by their lengths, form layers, lies 97 meV per atom below the crystal.", "Another structure of this formula, a measured one (COD 1528768) in space group Pnma, whose strongest bonds, judged by their lengths, form layers, lies 64 meV per atom below the crystal.", "The ground state's bands, in r²SCAN, touch or overlap only slightly, and that functional can close a real gap."]}, "run_times": {"this_property": ["The learned potential PET-OMat, relaxations of a supercell with a vacancy (63 atoms, 1 defect position): 36 s on 16 vCPUs (AMD EPYC).", "r²SCAN relaxation in a fixed cell, 2 runs (2×2×2 k-mesh, 4 steps): 33 s (64 atoms) and 38 s (63 atoms) on 16 vCPUs (AMD EPYC).", "r²SCAN single point, 3 runs (63 atoms): from 28 s (32 k-points) to 51 s (2×2×2 k-mesh, spin-polarised) on 16 vCPUs (AMD EPYC), summing to 1.9 min.", "r²SCAN single point, 2 runs (2 atoms): 5 s (256 k-points) and 6 s (1,024 k-points) on 4 vCPUs (AMD EPYC).", "Together these used 60 vCPU-minutes.", "Its runs, timed or not, include those on the perfect crystal, but not any shared ones behind its element's energy."]}}